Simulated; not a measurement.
{"fragment": "SiN(CH3)2", "formula": "SiC2H6N", "face": "C54-TiSi₂(111)", "about": "Part of a network of reactions for the thermal atomic layer deposition of TiSi2 on itself. The slab was cut from the crystal at rev-vdW-DF2's lattice (a = 4.805, b = 8.267, c = 8.541 Å), and is 6.9 Å thick, with its lowest 42% of atoms held and Si outermost. In rev-vdW-DF2 it had the lowest surface energy of 26 endings of 9 low-index faces that aren't polar, each in its smallest cell, at chemical potentials midway between those of the film's equilibria with its two neighbouring solids. In rev-vdW-DF2's tests of this slab with Cl, CO and an adatom, a finer k-mesh than the energies' moved an energy of adsorption by up to 0.01 eV (1.1%), a wider cell (where the site was the same) by 0.006 eV (0.5%), and more held layers by 0.04 eV (3.5%), where the percentages are of those energies' mean size. The film is taken to be this form of the crystal, though it may grow in another, or be amorphous.", "method": "Plane-wave PAW DFT. rev-vdW-DF2 made the structures and vibrations, from starts that learned potentials proposed, and r²SCAN+rVV10, optB88-vdW and RPBE are single points on those structures. optB88-vdW is close kin to rev-vdW-DF2, so their agreement shows little, and RPBE has no dispersion, so it binds large fragments too weakly. A star marks what is adsorbed. Each fragment is alone in its cell on a clean face, where a film that grows is crowded and rough. Energies are electronic, with no zero-point energy unless they say so. The slab is Ti24Si48, with its lowest 30 atoms held, in a cell of 1.36 nm² by 25 Å, with a dipole correction. Its k-mesh is 2×2 shifted for structures and 3×3 for energies, which are extrapolated from a Gaussian smearing of 0.2 eV. Each energy had a search for lower electronic states. rev-vdW-DF2's also tested for a magnet, and the other methods have spin only where it found one. Free molecules and solids were relaxed in rev-vdW-DF2 too, in cells and meshes of their own, and each method has one cutoff for them and the slab. Atoms count as bonded within 1.22 times the sum of their covalent radii plus 0.1 Å, and hollows of different stacking aren't told apart. Wavenumbers are with the slab held still, so by the reduced mass the stretch of a bond to one of its atoms is too low, by up to about half where that atom is much the lighter.", "search": "The learned potential PET-MAD relaxed 112 starts, which were made by docking it at random sites. It then tried 64 changes to the lowest. Another learned potential relaxed 144 more starts. DFT relaxed 5 of the proposed structures.", "known_errors": ["Against 9 binding energies of H, O and small molecules on Ru, Rh and Ir, derived from measurements, the mean absolute error was 0.33 eV (29% of the mean size) in rev-vdW-DF2, 0.49 (43%) in r²SCAN+rVV10, 0.33 (29%) in optB88-vdW and 0.29 (25%) in RPBE. In rev-vdW-DF2, all of them were too strong. RPBE's error is mostly that of NH₃ and two alkanes, which it binds too weakly or not at all. In rev-vdW-DF2, 7 differences between them of over 0.2 eV (0.61 on average) were 25% off, and 100% had the right sign. So rev-vdW-DF2 missed our pass mark (0.2 eV and 25%, with differences under 50% off and 85% right in sign). Trends between faces are barely tested. No measured case had a halogen, a precursor or a large ligand, or was on Mo or a compound.", "A random 75 early fragments were searched again, about three times as hard and from another seed. In rev-vdW-DF2 that found a state over 0.1 eV lower (3% of a mean formation energy) in 6 of them, by at most 0.8 eV. The larger ones among them had had about 50 to 65 starts on PET-MAD, where later ones have 112."], "formation_energy_eV": {"reaction": "2 CH4(g) + NH3(g) + SiH4(g) → SiN(CH3)2* + 4.5 H2(g)", "rev-vdW-DF2": 1.15, "r²SCAN+rVV10": 1.5, "optB88-vdW": 1.25, "RPBE": 2.33, "range": "1.18 eV, 76% of their mean size (0.35 eV without RPBE)", "signs": "agree"}, "in_rev-vdW-DF2": {"bonded": "Si to 3 Si and 2 Ti", "bonds_to_the_slab_Å": {"Si10–Si(s)": [2.39, 2.55, 2.71], "Si10–Ti(s)": [2.6, 2.61]}, "own_bonds_Å": {"C1–N5": 1.45, "N5–C6": 1.46, "N5–Si10": 1.72}, "bader_charge_e": -0.14, "bader_charges_e": {"C1": 0.35, "N5": -1.45, "C6": 0.34, "Si10": 0.58}, "work_function_eV": {"clean": 4.68, "with_it": 4.2}, "d_band_centre_of_the_bonded_atoms_when_clean_eV": 1.08, "largest_move_of_a_slab_atom_Å": 0.67, "wavenumbers_cm-1": "43 56 83 131 159 166 204 236 276 328 380 665 973 1050 1072 1117 1158 1267 1392 1415 1417 1427 1441 1462 2884 2891 2924 2933 2993 3002", "poses_and_their_eV_above_it_on_the_structures_mesh": [["Si to 3 Si and 2 Ti", 0.0], ["Si to 2 Si and 1 Ti", 0.15]], "structure_Å": "C1 0.00 0.00 2.84; H2 -0.19 1.01 3.24; H3 -0.80 -0.24 2.12; H4 -0.05 -0.72 3.67; N5 1.30 -0.07 2.19; C6 2.42 0.19 3.09; H7 2.38 1.22 3.49; H8 3.37 0.07 2.56; H9 2.40 -0.51 3.94; Si10 1.55 -0.41 0.53; Ti(s) 0.70 0.33 -1.81; Ti(s) 3.67 -0.46 -0.99; Si(s) 2.53 1.86 -0.57; Si(s) -0.14 -1.88 -0.70; Si(s) 2.47 -2.58 0.10"}, "run_times": ["a search for a fragment's poses with the learned potential PET-MAD (82 atoms): 480 s on 16 vCPUs (AMD EPYC).", "relaxations with a learned potential, and not DFT (82 atoms): 25 s on one shared H100.", "rev-vdW-DF2 relaxation of a slab, 6 runs (72 to 82 atoms): 25 to 329 s each on 16 vCPUs (AMD EPYC).", "rev-vdW-DF2 single point on a slab, with a search for lower electronic states, 3 runs (72 to 82 atoms): 14 to 320 s each on 16 vCPUs (AMD EPYC).", "r²SCAN+rVV10 single point on a slab, with a search for lower electronic states, 2 runs (72 to 82 atoms): 85 to 154 s each on 16 vCPUs (AMD EPYC).", "optB88-vdW single point on a slab, with a search for lower electronic states, 2 runs (72 to 82 atoms): 27 to 47 s each on 16 vCPUs (AMD EPYC).", "RPBE single point on a slab, with a search for lower electronic states, 2 runs (72 to 82 atoms): 19 to 47 s each on 16 vCPUs (AMD EPYC).", "rev-vdW-DF2 force constants of an adsorbate by finite differences in the DFT code, 2 runs (82 atoms): 425 to 502 s each on 16 vCPUs (AMD EPYC)."]}